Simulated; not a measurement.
{"case": "Cl as an interstitial at the interface of SiO₂ on Si(001), rough model", "method": "The results below are calculated by density functional theory, and not measured. Each follows the name of its functional. The learned potential PET-MAD relaxed 333 starting structures. From its lowest, the roomiest holes, forms found in other regions and displacements of the best, r²SCAN in our DFT code (PAW, 500 eV, Gaussian smearing of 0.1 eV) relaxed 39 to 0.02 eV/Å on a shifted 3×3 k-mesh, and gave the listed sites' values on 6×6. The slab has a dipole correction. Its two ends are held, at the distance that PET-MAD's relaxation or else the clean cell gave, unless r²SCAN's stress across it was over 0.3 GPa and so reset that. HSE06, also in our DFT code, ran on the whole cell at r²SCAN's structures. Its value is its difference from r²SCAN on 3×3, added to r²SCAN's. Taking that on 2×2 instead moves the energies and shifts that are given by up to 0.02 eV. For the lower density, only each region's lowest site, and any undistorted rival of a distorted one, were relaxed again by r²SCAN in a wider cell, with spin where they had it and values on 3×3. The meshes leave a change of under about 0.03 eV between the densities unresolved. A site has spin only where a moment is given, but HSE06 also allows it on the others that have no wide gap. Nothing has spin–orbit coupling.", "check_against_measurements": "This method failed its check against measurements: at Si/SiO₂, r²SCAN missed six segregation energies from silicon's interior by 0.46 eV (root mean square), binding all five donors and acceptors 0.4 to 0.5 eV too weakly, and HSE06 did no better. Four energies that involve the oxide's interior put the dopant 2.5 to 4.6 eV too high there, and five potential steps missed measured changes in the band offset, mostly at unknown densities of dopant, by 1.06 eV, against 0.64 eV for guessing no change. No measurement tested the offsets themselves, which site is lowest, or any interface but SiO₂ on Si and on SiC.", "numerical_checks": "In 13 cases at insulators, r²SCAN single points in VASP came within 0.06 eV of our DFT code's for one segregation energy each and any shift, and a finer k-mesh moved those by up to 0.03 eV. A longer search found one lower site for that energy, of N by 0.18 eV, and a form of Se in Si that only a dense sheet can take.", "limits": "This is one ordered interface at 0 K, with one dopant atom in each cell. It has no steps, dislocations, vacancies, clusters or second phases, which can dominate a real sample, and nothing tests whether so much of the dopant would dissolve.", "interface": "Calculated figures here are r²SCAN's, unless another method is named. The slab has 30 Å of Si(001), at r²SCAN's lattice constant (a = 5.444 Å), under 14 Å of SiO₂. The oxide is one small network of SiO₄ tetrahedra, of about 2.2 g/cm³ on average, which stands in for the glass but repeats with the cell. The middle of its widest cage is about 3.2 Å from the nearest atom. No bond dangles, and hydrogen closes both outer faces. The cell has five Si atoms that bond both to O and to the semiconductor, with which they are counted. They lie over 3.6 Å of height, and of them one has one O neighbour, one has two O neighbours and three have three O neighbours. Three O atoms each bridge two of them. It is from 256 networks that were annealed by switching bonds under a model of springs. Of the denser ones with this bonding, the learned potential PET-MAD picked and annealed four of low energy, and r²SCAN's energies chose among those. It is metastable, as PET-MAD puts a network with another bonding at least 1 eV a cell lower. A real interface has many local structures, and this is only one. It was relaxed in r²SCAN with its top free, and its outer atoms at both ends are held from then on. Two dozen coolings of 3 ps with PET-MAD, which began at 700 to 1900 K, all returned to it.", "definitions": "The segregation energy is that of the cell with Cl on the lowest site found at the interface, less that with it on the lowest found in one side's interior, both as an interstitial. It is negative where the dopant prefers the interface, which reaches from about 3.1 Å under the boundary to 3.4 Å over it. The boundary is the height at which Si, below, meets SiO₂. The energies in sites count from that lowest site at the interface. Every cell is neutral and has one dopant, so in an interior too the dopants form a sheet. Its carriers can pass to the other side, 1 to 2 nm away, so that reference isn't a bulk crystal's at a set Fermi level. The shift, or potential step, is the rise that the dopant gives to the bands of SiO₂ against those of Si, from the electrostatic potential at each side's deep atoms. Cl was also tried in place of O or Si, with DFT only where the potential put that near the lowest. Sites that replace different atoms are compared at the chemical potentials that the crystals Si and SiO₂ set, which is the oxygen-poor limit, with silica or germania in the quartz form.", "warnings": ["Some of these results are doubtful; see the notes after them."], "dopant_density_in_1e14_per_cm2": 1.69, "segregation_energy_eV": {"from the interior of Si": {"r2SCAN": -2.52, "HSE06": -2.41}, "from the interior of SiO₂": {"r2SCAN": null, "HSE06": null}}, "potential_step_eV": {"r2SCAN": -0.34, "HSE06": -0.35}, "lowest_site_at_the_interface": {"relaxed_in": "r2SCAN", "place": "the interface", "sort": "as an interstitial", "height_over_the_boundary_A": -1.7, "neighbours": "1 Si at 2.07 Å", "largest_move_of_another_atom_A": 0.8, "moment_muB": {"r2SCAN": 1.0}}, "partition_energy_eV": {"inside SiO₂ less inside Si": {"r2SCAN": null, "HSE06": null}}, "at_a_lower_density_in_r2SCAN": {"dopant_density_in_1e14_per_cm2": 0.84, "segregation_energy_eV": {"from the interior of Si": -2.34, "from the interior of SiO₂": null}, "potential_step_eV": -0.16, "neighbours_at_the_interface": "1 Si at 2.08 Å"}, "over_all_sorts_of_site_in_r2SCAN": {"lowest_sort": {"at the interface": "in place of O", "inside Si": "as an interstitial"}, "segregation_energy_eV": {"from the interior of Si": -3.07}, "potential_step_eV": -0.07}, "sites": [{"relaxed_in": "r2SCAN", "place": "the interior of Si", "sort": "as an interstitial", "height_over_the_boundary_A": -14.6, "neighbours": "2 Si at 2.17 to 2.19 Å", "largest_move_of_another_atom_A": 0.8, "counts_as_the_interface": false, "energy_eV": {"r2SCAN": 2.52, "HSE06": 2.41}}, {"relaxed_in": "r2SCAN", "place": "the interior of Si", "sort": "as an interstitial", "height_over_the_boundary_A": -13.3, "neighbours": "2 Si at 2.17 to 2.20 Å", "largest_move_of_another_atom_A": 0.8, "counts_as_the_interface": false, "energy_eV": {"r2SCAN": 2.55}}, {"relaxed_in": "r2SCAN", "place": "the interface", "sort": "as an interstitial", "height_over_the_boundary_A": -2.4, "neighbours": "4 Si at 2.53 to 2.87 Å", "counts_as_the_interface": true, "energy_eV": {"r2SCAN": 0.23}, "potential_step_eV": {"r2SCAN": 0.43}}, {"relaxed_in": "r2SCAN", "place": "the interface", "sort": "as an interstitial", "height_over_the_boundary_A": -1.7, "neighbours": "1 Si at 2.07 Å", "largest_move_of_another_atom_A": 0.8, "moment_muB": {"r2SCAN": 1.0}, "counts_as_the_interface": true, "energy_eV": {"r2SCAN": 0.0, "HSE06": 0.0}, "potential_step_eV": {"r2SCAN": -0.34, "HSE06": -0.35}}, {"relaxed_in": "r2SCAN", "place": "the interface", "sort": "as an interstitial", "height_over_the_boundary_A": -0.7, "neighbours": "1 Si at 2.23 Å", "largest_move_of_another_atom_A": 0.6, "moment_muB": {"r2SCAN": 1.0}, "counts_as_the_interface": true, "energy_eV": {"r2SCAN": 0.63}, "potential_step_eV": {"r2SCAN": -0.13}}, {"relaxed_in": "r2SCAN", "place": "the interface", "sort": "as an interstitial", "height_over_the_boundary_A": -0.2, "neighbours": "1 Si at 2.04 Å", "largest_move_of_another_atom_A": 1.3, "moment_muB": {"r2SCAN": 1.0}, "counts_as_the_interface": true, "energy_eV": {"r2SCAN": 0.32}, "potential_step_eV": {"r2SCAN": -0.59}}, {"relaxed_in": "r2SCAN", "place": "the interface", "sort": "in place of O", "height_over_the_boundary_A": 1.1, "neighbours": "1 Si at 2.05 Å", "replaces_atom": 132, "moved_off_that_site_A": 0.7, "largest_move_of_another_atom_A": 1.1, "moment_muB": {"r2SCAN": 1.0}, "counts_as_the_interface": true, "energy_eV": {"r2SCAN": -0.55, "HSE06": -0.51}, "potential_step_eV": {"r2SCAN": -0.07, "HSE06": -0.08}}, {"relaxed_in": "r2SCAN", "place": "the interior of SiO₂", "sort": "as an interstitial", "height_over_the_boundary_A": 6.5, "neighbours": "1 Si at 3.57 Å", "moment_muB": {"r2SCAN": 0.8}, "counts_as_the_interface": false, "energy_eV": {"r2SCAN": 1.09}, "raises_the_upper_ends_levels_against_the_lowers_by_eV": {"r2SCAN": 1.63}}, {"relaxed_in": "r2SCAN", "place": "the interior of SiO₂", "sort": "as an interstitial", "height_over_the_boundary_A": 7.2, "neighbours": "1 O at 2.82 Å", "moment_muB": {"r2SCAN": 0.8}, "counts_as_the_interface": false, "energy_eV": {"r2SCAN": 1.15}, "raises_the_upper_ends_levels_against_the_lowers_by_eV": {"r2SCAN": 1.42}}, {"relaxed_in": "r2SCAN", "place": "the interior of SiO₂", "sort": "in place of O", "height_over_the_boundary_A": 7.5, "neighbours": "1 Si at 2.05 Å", "replaces_atom": 128, "moved_off_that_site_A": 1.6, "largest_move_of_another_atom_A": 0.8, "moment_muB": {"r2SCAN": 1.0}, "counts_as_the_interface": false, "energy_eV": {"r2SCAN": 0.72}}, {"relaxed_in": "r2SCAN", "place": "the interior of SiO₂", "sort": "in place of O", "height_over_the_boundary_A": 7.9, "neighbours": "1 Si at 2.03 Å", "replaces_atom": 155, "moved_off_that_site_A": 1.8, "largest_move_of_another_atom_A": 1.0, "moment_muB": {"r2SCAN": 1.0}, "counts_as_the_interface": false, "energy_eV": {"r2SCAN": 0.68}}], "change_in_an_electrons_potential_energy": {"about": "In r²SCAN, with the dopant on that lowest site: the median over the other atoms in slices of 4 Å, against the deep atoms of Si.", "height_over_the_boundary_A": [-29, -26, -21, -17, -14, -11, -6, -2, 2, 6, 10, 13], "eV": [0.0, 0.0, 0.0, 0.0, 0.0, -0.01, -0.04, -0.17, -0.32, -0.35, -0.34, -0.34]}, "why_null": ["For r²SCAN's segregation energy from SiO₂, HSE06's segregation energy from SiO₂, r²SCAN's partition energy, HSE06's partition energy and the lower density's energy from SiO₂: inside SiO₂ the dopant trades charge with Si, so that its energy there is largely that of charging the slab, and depends on its depth."], "structures": {"about": "Cartesian positions in Å, both relaxed in r²SCAN. The doped one has the lowest site at the interface, and began from PET-MAD's relaxed structure. Atoms count from 1.", "cell": [[7.6995, 0.0, 0.0], [0.0, 7.6995, 0.0], [0.0, 0.0, 58.3176]], "boundary_z": 37.05, "held_atoms": [81, 82, 83, 84, 85, 86, 87, 88, 89, 90, 91, 92, 93, 94, 95, 96, 109, 110, 112, 116, 117, 118, 119, 129, 134, 142, 144, 146, 157], "clean": ["Si 6.149 6.860 42.701", "Si 4.092 1.132 38.135", "Si 6.162 5.163 36.612", "Si 3.334 7.325 49.891", "Si 5.597 1.991 34.563", "Si 5.263 5.739 34.473", "Si 1.833 2.012 34.747", "Si 2.822 5.720 34.547", "Si 5.727 3.859 33.147", "Si 5.732 0.011 33.292", "Si 1.974 0.002 33.460", "Si 2.034 3.858 33.271", "Si 3.842 3.799 31.778", "Si 3.814 0.033 31.926", "Si 0.045 7.668 32.045", "Si 0.057 3.883 31.957", "Si 3.849 1.878 30.475", "Si 3.818 5.799 30.550", "Si 0.047 1.904 30.647", "Si 0.009 5.797 30.594", "Si 5.833 1.898 29.226", "Si 5.777 5.790 29.229", "Si 1.901 1.903 29.181", "Si 1.905 5.791 29.191", "Si 5.793 3.845 27.881", "Si 5.802 7.693 27.841", "Si 1.910 7.694 27.813", "Si 1.913 3.849 27.850", "Si 3.860 3.843 26.513", "Si 3.862 7.701 26.491", "Si 7.698 7.688 26.452", "Si 7.695 3.851 26.484", "Si 3.856 1.927 25.133", "Si 3.861 5.767 25.140", "Si 7.697 1.928 25.117", "Si 0.000 5.762 25.106", "Si 5.773 1.926 23.759", "Si 5.772 5.767 23.757", "Si 1.931 1.926 23.768", "Si 1.938 5.767 23.767", "Si 5.773 3.846 22.394", "Si 5.774 7.697 22.403", "Si 1.931 7.697 22.409", "Si 1.933 3.846 22.400", "Si 3.851 3.846 21.033", "Si 3.851 7.698 21.040", "Si 0.004 7.697 21.047", "Si 0.004 3.848 21.042", "Si 3.851 1.921 19.675", "Si 3.851 5.774 19.677", "Si 0.004 1.921 19.682", "Si 0.003 5.774 19.682", "Si 5.779 1.922 18.319", "Si 5.778 5.774 18.319", "Si 1.925 1.922 18.317", "Si 1.926 5.774 18.317", "Si 5.777 3.848 16.959", "Si 5.777 7.698 16.956", "Si 1.925 7.698 16.955", "Si 1.926 3.848 16.957", "Si 3.852 3.848 15.597", "Si 3.852 7.698 15.596", "Si 0.001 7.698 15.594", "Si 0.001 3.849 15.596", "Si 3.851 1.924 14.235", "Si 3.851 5.773 14.235", "Si 0.001 1.924 14.234", "Si 0.001 5.773 14.234", "Si 5.775 1.924 12.873", "Si 5.775 5.774 12.873", "Si 1.926 1.924 12.874", "Si 1.926 5.774 12.874", "Si 5.775 3.849 11.513", "Si 5.775 7.699 11.513", "Si 1.926 7.699 11.514", "Si 1.926 3.849 11.513", "Si 3.850 3.850 10.153", "Si 3.850 7.699 10.154", "Si 0.001 7.699 10.154", "Si 0.001 3.850 10.154", "Si 3.850 1.925 8.796", "Si 3.850 5.775 8.796", "Si 0.000 1.925 8.796", "Si 0.000 5.775 8.796", "Si 5.775 1.925 7.435", "Si 5.775 5.775 7.435", "Si 1.925 1.925 7.435", "Si 1.925 5.775 7.435", "H 5.775 0.771 6.500", "H 5.775 3.079 6.500", "H 5.775 6.929 6.500", "H 5.775 4.621 6.500", "H 1.925 3.079 6.500", "H 1.925 0.771 6.500", "H 1.925 4.621 6.500", "H 1.925 6.929 6.500", "Si 3.766 2.216 36.058", "Si 3.340 4.302 37.061", "Si 6.926 4.213 41.333", "Si 2.335 1.243 44.750", "Si 1.816 4.407 39.755", "Si 4.218 2.984 40.707", "Si 0.053 5.374 47.595", "Si 1.812 7.519 39.680", "Si 6.989 0.030 38.036", "Si 2.625 6.839 46.898", "Si 3.586 0.515 42.098", "Si 5.014 2.665 45.498", "Si 6.096 1.092 50.605", "Si 7.392 6.054 50.669", "Si 7.270 1.867 43.464", "Si 4.729 4.573 50.382", "Si 6.166 2.924 48.227", "Si 7.448 2.336 35.909", "Si 5.402 5.816 45.627", "H 2.227 0.059 50.742", "H 6.005 2.037 51.720", "H 0.841 5.575 51.435", "H 4.128 3.578 51.271", "O 7.110 0.464 42.672", "O 7.122 6.288 37.299", "O 4.747 7.099 41.891", "O 7.127 3.837 36.520", "O 4.017 6.370 46.234", "O 2.539 5.413 36.153", "O 2.925 7.490 48.341", "O 0.271 4.074 40.093", "O 3.469 2.308 45.194", "O 4.629 0.529 50.229", "O 2.953 0.335 43.561", "O 5.772 6.526 44.234", "O 4.810 4.898 37.526", "O 4.326 2.253 39.278", "O 7.079 7.593 51.063", "O 5.421 4.039 40.789", "O 7.002 5.681 42.003", "O 5.220 4.247 45.345", "O 2.773 3.683 40.831", "O 2.720 0.317 38.433", "O 5.402 0.180 38.307", "O 1.549 5.625 47.022", "O 6.104 5.133 51.039", "O 5.092 3.919 48.937", "O 7.682 6.012 49.077", "O 2.368 0.521 41.026", "O 3.662 5.763 50.172", "O 6.621 6.068 46.665", "O 4.331 1.952 41.946", "O 5.408 2.199 47.000", "O 0.238 0.073 39.360", "O 1.955 0.280 45.980", "O 6.022 1.935 44.482", "O 7.434 3.784 47.684", "O 2.292 3.975 38.267", "O 0.981 1.962 44.255", "O 2.066 5.969 39.906", "O 6.701 1.834 49.291", "O 7.509 1.254 37.124", "O 7.266 3.097 42.432"], "doped": ["Si 6.212 6.842 42.675", "Si 4.117 1.079 38.105", "Si 6.558 4.809 37.098", "Si 3.337 7.325 49.886", "Si 5.570 2.021 34.577", "Si 4.870 5.815 33.915", "Si 1.752 1.962 34.722", "Si 2.605 5.698 34.365", "Si 5.578 3.808 33.035", "Si 5.575 0.144 33.121", "Si 1.807 0.012 33.344", "Si 1.848 3.791 33.190", "Si 3.667 3.740 31.688", "Si 3.637 0.073 31.792", "Si -0.107 7.700 31.909", "Si -0.101 3.853 31.839", "Si 3.664 1.881 30.305", "Si 3.681 5.780 30.483", "Si -0.105 1.909 30.490", "Si -0.127 5.792 30.495", "Si 5.673 1.897 29.089", "Si 5.634 5.779 29.135", "Si 1.736 1.913 29.013", "Si 1.778 5.787 29.091", "Si 5.658 3.850 27.756", "Si 5.665 7.678 27.726", "Si 1.776 7.680 27.687", "Si 1.775 3.868 27.711", "Si 3.732 3.849 26.383", "Si 3.733 7.692 26.367", "Si 7.564 7.675 26.329", "Si 7.560 3.860 26.351", "Si 3.742 1.924 25.011", "Si 3.744 5.766 25.003", "Si 7.580 1.923 24.998", "Si -0.122 5.763 24.966", "Si 5.663 1.924 23.633", "Si 5.657 5.768 23.617", "Si 1.819 1.923 23.644", "Si 1.824 5.766 23.632", "Si 5.675 3.842 22.261", "Si 5.675 7.700 22.267", "Si 1.833 7.697 22.277", "Si 1.834 3.842 22.270", "Si 3.757 3.842 20.900", "Si 3.756 7.699 20.904", "Si -0.089 7.697 20.912", "Si -0.088 3.845 20.908", "Si 3.771 1.920 19.537", "Si 3.771 5.772 19.544", "Si -0.075 1.921 19.545", "Si -0.075 5.772 19.547", "Si 5.704 1.921 18.180", "Si 5.703 5.772 18.183", "Si 1.851 1.921 18.177", "Si 1.852 5.773 18.180", "Si 5.717 3.848 16.819", "Si 5.717 7.696 16.818", "Si 1.865 7.696 16.816", "Si 1.865 3.848 16.817", "Si 3.796 3.848 15.456", "Si 3.796 7.697 15.455", "Si -0.055 7.697 15.453", "Si -0.055 3.849 15.454", "Si 3.810 1.923 14.093", "Si 3.810 5.773 14.092", "Si -0.040 1.923 14.092", "Si -0.041 5.773 14.091", "Si 5.739 1.924 12.729", "Si 5.739 5.774 12.728", "Si 1.889 1.924 12.730", "Si 1.890 5.773 12.729", "Si 5.752 3.849 11.367", "Si 5.752 7.699 11.367", "Si 1.903 7.699 11.367", "Si 1.903 3.849 11.367", "Si 3.832 3.850 10.005", "Si 3.832 7.700 10.006", "Si -0.018 7.700 10.006", "Si -0.018 3.850 10.006", "Si 3.850 1.925 8.646", "Si 3.850 5.775 8.646", "Si 0.000 1.925 8.646", "Si 0.000 5.775 8.646", "Si 5.775 1.925 7.285", "Si 5.775 5.775 7.285", "Si 1.925 1.925 7.285", "Si 1.925 5.775 7.285", "H 5.775 0.771 6.351", "H 5.775 3.079 6.351", "H 5.775 6.929 6.351", "H 5.775 4.621 6.351", "H 1.925 3.079 6.351", "H 1.925 0.771 6.351", "H 1.925 4.621 6.351", "H 1.925 6.929 6.351", "Si 3.714 2.165 36.027", "Si 3.413 4.319 36.931", "Si 7.079 4.181 41.309", "Si 2.399 1.250 44.742", "Si 1.985 4.508 39.781", "Si 4.380 2.998 40.630", "Si 0.079 5.377 47.595", "Si 1.838 7.618 39.743", "Si 7.008 -0.157 38.210", "Si 2.672 6.818 46.887", "Si 3.700 0.582 42.079", "Si 5.063 2.655 45.494", "Si 6.096 1.092 50.605", "Si 7.392 6.054 50.669", "Si 7.317 1.847 43.474", "Si 4.729 4.573 50.382", "Si 6.179 2.930 48.230", "Si 7.438 2.046 36.025", "Si 5.453 5.800 45.604", "H 2.227 0.059 50.742", "H 6.005 2.037 51.720", "H 0.841 5.575 51.435", "H 4.128 3.578 51.271", "O 7.180 0.443 42.676", "O 7.182 5.912 38.105", "O 4.820 7.124 41.857", "O 7.166 3.304 37.116", "O 4.061 6.327 46.227", "O 2.598 5.395 36.010", "O 2.957 7.484 48.327", "O 0.505 3.983 40.161", "O 3.507 2.332 45.207", "O 4.629 0.529 50.229", "O 3.068 0.396 43.542", "O 5.809 6.498 44.201", "O 4.949 4.863 37.242", "O 4.351 2.238 39.212", "O 7.079 7.593 51.063", "O 5.650 3.972 40.600", "O 7.057 5.664 41.961", "O 5.304 4.229 45.325", "O 3.024 3.835 40.810", "O 2.743 0.280 38.447", "O 5.419 0.112 38.337", "O 1.581 5.617 47.032", "O 6.104 5.133 51.039", "O 5.098 3.921 48.936", "O 7.682 6.012 49.077", "O 2.463 0.661 41.030", "O 3.662 5.763 50.172", "O 6.668 6.074 46.642", "O 4.488 1.993 41.895", "O 5.437 2.196 47.002", "O 0.276 0.284 39.448", "O 2.024 0.251 45.944", "O 6.061 1.891 44.490", "O 7.450 3.789 47.691", "O 2.477 4.207 38.268", "O 1.029 1.945 44.261", "O 1.997 6.072 40.060", "O 6.701 1.834 49.291", "O 7.516 0.668 36.911", "O 7.302 3.099 42.471", "Cl 7.303 5.559 35.316"]}, "notes_on_the_results": {"warnings": ["At the interface r²SCAN puts Cl 0.55 eV lower in place of O, so the main values aren't those of its lowest site.", "In r²SCAN the segregation energy from Si changes by +0.18 eV at the lower density, so the main value isn't a lone dopant's."]}, "run_times": ["r²SCAN relaxation in our DFT code, 67 runs (159 to 319 atoms): 98 to 1,727 s each on 16 vCPUs (AMD EPYC).", "search of the dopant's sites with the learned potential PET-MAD (159 atoms): 675 s on 16 vCPUs (Intel Xeon).", "r²SCAN single point in our DFT code, 20 runs (2 to 319 atoms): 4 to 303 s each on 16 vCPUs (AMD EPYC).", "r²SCAN single point in our DFT code, 9 runs (159 to 319 atoms): 267 to 678 s each on 32 vCPUs (AMD EPYC).", "HSE06 single point in our DFT code, 7 runs (2 to 160 atoms): 7 to 313 s each on 16 vCPUs (AMD EPYC).", "run in our DFT code that needed a larger machine (160 atoms): 357 s on 32 vCPUs (AMD EPYC).", "HSE06 single point in our DFT code (160 atoms): 379 s on 60 vCPUs (AMD EPYC).", "HSE06 single point in our DFT code, 2 runs (159 to 160 atoms): 311 to 334 s each on 32 vCPUs (AMD EPYC).", "r²SCAN relaxation in our DFT code (319 atoms): 458 s on 32 vCPUs (AMD EPYC).", "r²SCAN band edges of a bulk crystal in our DFT code, 2 runs (2 atoms): 4 to 5 s each on 16 vCPUs (AMD EPYC).", "HSE06 band edges of a bulk crystal in our DFT code (2 atoms): 6 s on 16 vCPUs (AMD EPYC)."]}